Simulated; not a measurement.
{"formula": "C12H8CuN10", "space_group": "P2_1/c", "property": "magnetic ground state among collinear orders", "method": {"name": "r²SCAN+rVV10", "program": "dft", "known_error": "On insulators without a U in our tests, it told rightly whether a magnet has a net moment or is an antiferromagnet in 124 of 135, missed measured ordered moments by 0.4 μB on average, and gave an order to 9 of 22 that really have none. Its competing phases and elements may have used any of our builds. Put on one zero, their energies agreed within 0.13 meV per atom in nine of ten, but about one magnetic run in fifty ended in another state."}, "notes": ["The moments are spins alone, and a site's is that within a sphere whose radius is about 0.4 of its atom's shortest bond.", "A label such as N2 counts that element's sites, in the structure's order.", "This is the lowest state found from seven collinear starts.", "Without a U, the gap in r²SCAN+rVV10 of a compound with moments on an open d shell can be several times too narrow."], "caution": "Some of these results are doubtful; see the notes after them.", "values": {"magnetic_order": "ferromagnetic", "kind_of_order_is_decided_in_this_method": false, "net_moment_μB_per_formula_unit": 1.0, "magnetisation_T": 0.034, "site_moments_μB": {"Cu": 0.69, "N2": 0.06, "N3": 0.03}}, "structure": {"cell": {"a": 7.109, "b": 12.888, "c": 7.52, "beta": 99.94}, "sites": [["Cu", "2a", 0, 0, 0], ["C", "4e", 0.0532, 0.2256, 0.0135], ["C", "4e", 0.213, 0.5631, 0.1901], ["C", "4e", 0.2509, 0.5782, 0.8917], ["C", "4e", 0.3249, 0.1808, 0.5865], ["C", "4e", 0.3358, 0.1362, 0.0773], ["C", "4e", 0.4332, 0.2291, 0.1069], ["N", "4e", 0.1349, 0.1819, 0.5385], ["N", "4e", 0.1455, 0.1349, 0.0316], ["N", "4e", 0.1545, 0.546, 0.323], ["N", "4e", 0.2271, 0.5764, 0.7337], ["N", "4e", 0.3056, 0.5868, 0.064], ["H", "4e", 0.1008, 0.7215, 0.5257], ["H", "4e", 0.392, 0.1054, 0.6093], ["H", "4e", 0.4062, 0.0614, 0.0913], ["H", "4e", 0.4131, 0.7312, 0.3543]], "relaxed_in": "r²SCAN+rVV10", "starting_structure": "a measured one from the Crystallography Open Database"}, "ground_state": {"method": "r²SCAN+rVV10", "program": "dft", "energy_above_hull_meV_per_atom": 310}, "notes_on_the_results": {"notes": ["Its volume ends 7% smaller than in the measured structure from which it began. The calculation leaves out thermal and zero-point expansion.", "The magnetic order is undecided, since the lowest states are too close to rank with confidence. One of them has opposed spins and no net moment, and the values are for another. The spins lie 7.1 Å or more apart and hardly couple, so they would be paramagnetic at all but the lowest temperatures."]}}